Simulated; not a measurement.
{"formula": "Ti6TaMo2", "space_group": "C2/m", "property": "plasma frequency and Fermi velocity", "method": {"name": "r²SCAN", "program": "The DFT code and BoltzTraP2 26.3.1", "known_error": "In our tests on 28 metals, its plasma frequencies missed the measured ones by 13% in the median and were mostly too high, most of all in the magnets Fe and FeSn, at 1.7 and 2.6 times the measured."}, "notes": ["BoltzTraP2 interpolated the bands from 8236 irreducible k-points. The sums over the Fermi surface are at 300 K, without spin–orbit coupling. The plasma frequency is Drude's, unscreened. All electrons are taken to have one mean free path λ, which isn't calculated. Correlations that make electrons heavier are left out."], "values": {"plasma_frequency_eV": 3.6, "rms_fermi_velocity_1e5_m_per_s": 2.7, "resistivity_times_mean_free_path_1e-16_ohm_m2": 11.0, "lowest_plasma_frequency_eV": 2.57, "highest_plasma_frequency_eV": 4.7, "resistivity_times_mean_free_path_along_best_axis_1e-16_ohm_m2": 6.57, "resistivity_times_mean_free_path_along_worst_axis_1e-16_ohm_m2": 19.9}, "structure": {"cell": {"a": 10.25, "b": 3.214, "c": 9.623, "beta": 107.46}, "sites": [["Ti", "4i", 0.0126, 0, 0.3353], ["Ti", "4i", 0.3153, 0, 0.4226], ["Ti", "4i", 0.3197, 0, 0.1211], ["Ta", "2a", 0, 0, 0], ["Mo", "4i", 0.3433, 0, 0.7827]], "relaxed_in": "r²SCAN", "starting_structure": "a calculated one from the Alexandria database"}, "ground_state": {"method": "r²SCAN", "program": "dft", "energy_above_hull_meV_per_atom": 22, "magnetic_order": "none"}, "notes_on_the_results": {"notes": ["The plasma frequency is 4.70 eV along b, 3.18 at 17° from the normal to the bc plane and 2.57 at 17° from c, with a root mean square of 3.60. On their own k-mesh, these sums have 1.14 states per eV and atom at the Fermi level.", "The resistivity times λ is 6.57 × 10⁻¹⁶ Ω m² along b, 14.5 at 18° from the normal to the bc plane and 19.9 at 18° from c, with a harmonic mean of 11.0."]}, "run_times": {"this_property": ["r²SCAN single point with band energies, 15 runs (9 atoms, 288 k-points): from 11 s (bands at 132 k-points) to 31 s (bands at 1,372 k-points) on 16 vCPUs (AMD EPYC), summing to 5.3 min.", "BoltzTraP2, band interpolation and Boltzmann transport, 4 runs (9 atoms, 11 bands): from 5 s (132 irreducible k-points) to 38 s (2,818 irreducible k-points) on 4 vCPUs (Intel Xeon), summing to 56 s.", "BoltzTraP2, band interpolation and Boltzmann transport (9 atoms, 11 bands, 8,236 irreducible k-points): 2.8 min on 32 vCPUs (Intel Xeon).", "Together these used 3.0 vCPU-hours."]}}